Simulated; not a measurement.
{"formula": "KLa2OsO6", "space_group": "P2_1/c", "property": "band gap", "method": {"name": "HSE06, without phonons or spin–orbit coupling", "program": "dft", "known_error": "In our one test on a magnet of a 4d or 5d metal HSE06's gap was about 2 eV wider than the measured one, and in 44 magnetic insulators of 3d metals it missed by 0.7 eV on average."}, "notes": ["Whether the gap is direct is judged in the zone of the magnetic cell, which is twice as large as the crystal's primitive cell and folds its bands.", "Excitations within a partly filled d shell can absorb light far below this gap.", "Spin–orbit coupling, which is left out, may change this gap.", "The remaining notes are on the crystal's structure and ground state.", "The magnetic orders were compared without spin–orbit coupling, which is strong on Os, and can change which is lowest.", "r²SCAN can choose the wrong magnetic order, or give one to a crystal that really has none."], "caution": "The crystal's structure or ground state is in some doubt; see the notes after the results.", "values": {"band_gap_eV": 2.8, "gap_type": "direct", "least_direct_gap_eV": 2.8, "band_gap_with_spin_orbit_eV": null}, "structure": {"cell": {"a": 5.711, "b": 6.254, "c": 10.01, "beta": 123.04}, "sites": [["K", "2a", 0, 0, 0], ["La", "4e", 0.2163, 0.0536, 0.7341], ["Os", "2d", 0.5, 0, 0.5], ["O", "4e", 0.1704, 0.153, 0.4632], ["O", "4e", 0.2562, 0.7458, 0.3981], ["O", "4e", 0.4259, 0.0951, 0.2919]], "relaxed_in": "r²SCAN", "starting_structure": "a guess, made by putting other elements into a known structure and scaling its cell"}, "ground_state": {"method": "r²SCAN", "program": "dft", "energy_above_hull_meV_per_atom": 39, "band_gap_eV": 1.56, "band_gap_with_spin_orbit_eV": 1.31, "magnetic_order": "antiferromagnetic"}, "notes_on_the_results": {"notes": ["HSE06 with spin–orbit coupling isn't set up here for magnets. The change that the coupling makes in r²SCAN would leave a gap of 2.56 eV, but what it does to this partly filled shell there needn't hold in HSE06.", "The remaining notes are on the crystal's structure and ground state.", "The crystal's relaxation moved far from the starting structure.", "The ground state's band edges weren't searched for again with spin–orbit coupling, so its gap with that may be too wide."]}, "run_times": {"this_property": ["HSE06 single point with band energies (40 atoms, 12 k-points, bands at 6 k-points, spin-polarised): 85 s on 32 vCPUs (Intel Xeon)."]}}